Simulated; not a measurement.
{"material": "amorphous SiO₂/largely crystalline HfO₂ with an oxide layer of 75% La and 25% Al", "family": "dipole layers between amorphous silica and largely crystalline hafnia", "design": {"dopant": "La", "codopant": "Al", "share": 25}, "added_cations_1e14_per_cm2": {"Al": 1.81, "La": 5.44}, "method": "Learned potentials made this structure. NEP89 quenched the two films, and PET-MAD relaxed them, and then, with every mass set to 25 u, melted the middle of the stack at 5000 K, held it at 3200 K for 4.5 ps, cooled it to 1400 K in 9 ps and then to 100 K, and relaxed it. r²SCAN at 500 eV (PAW, Γ point, dipole correction) then relaxed it for up to 12 steps, towards 0.12 eV/Å. Atoms tagged 0 stayed where the potentials put them, and those tagged 2 moved as one body. The undoped stacks' and crystalline oxides' values were calculated beforehand in the DFT code, with the same PAW files. A threshold shift is the vacuum step of a blank, which is the same stack with a layer of HfO₂, less this stack's.", "check_against_measurements": "This method missed its check: for six elements, differences between mean shifts were 0.32 V off, where 0.25 was allowed and predicting no change gives 0.44. That supports a large change's direction, and not its size. The other quantities are unchecked. Measured with Al alone, in other stacks: +40 mV for each 10¹⁴/cm² (Suarez-Segovia et al., IEEE Electron Device Letters), and +0.12 V for 0.56 nm of its oxide (Zheng et al., IEEE Transactions on Electron Devices, 2022).", "limits": "There is no silicon channel, gate metal or fixed charge, and the layer was put at the interface by hand. The potentials have no explicit long-range electrostatics. PET-MAD's energies favour large dipoles more than r²SCAN's do, so it probably exaggerates differences between layers. The slab's free faces can set its gap. The melt's height is fixed by an assumed volume for each oxide, which the added thickness mostly repeats.", "note": "This is one small glass. Its step scatters from glass to glass by 0.6 to 1.2 V, depending on the layer, so only the mean of many is a prediction. A state's shares are as the DFT code divides it among the atoms, and another division would give other shares.", "zero_of_the_shifts": "The blank only adds HfO₂ to HfO₂, which should shift nothing, yet its vacuum step lies 0.26 ± 0.05 V from that of the stack with no layer, for an unknown cause. So the zero of these shifts is unsure by about that much, and those from the blank were mostly more negative than the measured ones.", "threshold_shift_of_all_cells_V": {"mean": -0.486, "standard_error": 0.073, "cells": 128, "mean_from_the_stack_with_no_layer": -0.221}, "r2SCAN": {"vacuum_step_hafnia_less_silica_eV": -0.812, "slab_gap_eV": 3.616, "highest_filled_state_shares": {"Si": 0.0, "O": 0.94, "Hf": 0.06, "La": 0.0, "Al": 0.0}, "lowest_empty_state_shares": {"Si": 0.0, "O": 0.41, "Hf": 0.59, "La": 0.0, "Al": 0.0}, "threshold_shift_V": -0.348, "largest_force_left_eV_per_angstrom": 0.098, "dopants": {"Al": {"effective_coordination_number": 4.83, "oxygen_bond_angstrom": 1.834, "share_of_its_oxygens_on_Si": 0.1, "share_of_its_oxygens_on_Hf": 0.9}, "La": {"effective_coordination_number": 5.54, "oxygen_bond_angstrom": 2.463, "share_of_its_oxygens_on_Si": 0.48, "share_of_its_oxygens_on_Hf": 0.59}}, "Si_O_Si_bridges": 42, "oxygens_on_one_Si": 12, "O_O_bonds": 0}, "structure_from_the_learned_potentials": {"cell_angstrom": [10.5, 10.5, 30.0], "elements": "Si Si O O Si O Si O Si Si O O O O O O Si O O Si O O Si O O O O O Si O O O O Si O O Si Si O O Si O Si Si O O Si Si O O O O O O Si O O O O O O O Si O O Si O Si Si O O Si O O O O O O Hf O Hf O O O Hf O O O O O O O Hf O O Hf O O O Hf O Hf Hf Hf Hf O Hf O Hf Hf O Hf O O O O O Hf O O Hf Hf O O Hf Hf O O O O O O O O O Hf Hf O O O Hf O Hf Hf La La La O O O Al O La O O O O O O Al La La O O", "tags": "01010000111000011101111001001111111001100001110001010110001110011110111022211112211121111122122211112122122121122121211221212111121112221121111211111111111111111111", "positions_angstrom": [[4.026, 0.804, 6.352], [8.604, 2.244, 11.875], [7.85, 9.579, 5.505], [7.748, 6.924, 10.194], [6.425, 9.243, 6.263], [7.815, 1.216, 8.719], [9.622, 6.257, 6.181], [5.628, 2.714, 8.999], [4.614, 7.413, 11.057], [1.628, 2.552, 13.652], [9.162, 7.938, 12.218], [0.784, 2.546, 5.661], [5.471, 4.987, 5.712], [0.204, 5.222, 5.48], [9.85, 6.064, 7.799], [5.354, 7.544, 9.62], [6.741, 1.873, 9.741], [2.165, 9.87, 9.712], [6.724, 6.075, 7.773], [6.476, 6.408, 9.32], [0.218, 4.117, 9.897], [3.706, 3.763, 10.489], [0.811, 2.758, 10.605], [9.876, 7.841, 5.834], [8.093, 5.905, 5.671], [6.042, 0.646, 10.562], [2.8, 4.302, 5.6], [1.184, 4.244, 7.673], [8.084, 8.244, 11.102], [3.247, 2.016, 13.781], [1.068, 6.485, 9.584], [1.783, 1.885, 9.619], [5.259, 0.391, 13.027], [4.729, 4.016, 9.309], [5.834, 5.06, 9.918], [3.598, 0.368, 7.885], [8.024, 10.09, 8.629], [1.635, 6.734, 11.085], [8.206, 5.546, 14.674], [4.524, 2.376, 6.195], [1.084, 0.961, 5.964], [5.212, 10.276, 5.879], [9.383, 9.387, 6.075], [6.488, 0.071, 12.009], [7.538, 2.81, 10.784], [0.59, 1.414, 14.027], [1.238, 4.073, 6.061], [2.177, 0.593, 8.674], [4.113, 4.438, 7.852], [3.553, 10.056, 14.817], [6.049, 7.687, 5.864], [5.329, 6.656, 12.272], [2.629, 0.649, 5.483], [8.397, 9.464, 10.065], [6.434, 8.044, 17.545], [6.734, 9.429, 7.865], [9.28, 9.691, 7.68], [1.032, 0.646, 7.551], [7.94, 0.783, 12.366], [1.582, 3.008, 12.034], [3.252, 6.528, 10.854], [10.432, 10.447, 5.382], [4.257, 4.004, 6.295], [6.791, 8.952, 11.969], [10.003, 1.874, 11.107], [2.573, 9.443, 11.192], [1.455, 8.312, 11.527], [0.467, 5.274, 8.693], [3.687, 0.466, 13.497], [1.3, 5.799, 12.317], [4.079, 8.91, 11.349], [6.55, 6.152, 6.178], [5.443, 9.796, 23.806], [7.909, 8.376, 22.463], [2.894, 9.919, 23.919], [0.188, 4.348, 19.182], [2.486, 3.063, 20.305], [0.283, 1.228, 21.97], [0.986, 5.929, 18.129], [10.416, 9.947, 23.962], [9.745, 1.373, 23.609], [4.669, 10.287, 19.266], [10.127, 9.883, 19.775], [2.251, 9.983, 20.234], [9.512, 4.71, 23.476], [7.212, 1.268, 17.914], [7.865, 5.055, 18.596], [0.148, 8.181, 21.895], [2.314, 9.361, 17.265], [0.138, 4.799, 21.801], [3.005, 6.577, 23.847], [7.933, 4.524, 22.292], [3.843, 1.314, 20.196], [0.508, 3.036, 23.756], [8.378, 6.402, 23.937], [6.665, 9.981, 22.236], [5.03, 8.931, 21.568], [8.28, 6.496, 20.883], [5.372, 4.613, 21.874], [2.71, 8.2, 15.628], [5.473, 1.32, 22.0], [4.025, 8.256, 19.892], [4.148, 8.259, 23.357], [1.838, 3.032, 22.23], [7.996, 0.122, 16.163], [2.661, 8.286, 21.943], [1.55, 9.982, 22.313], [5.141, 4.958, 18.356], [4.2, 1.073, 23.61], [8.759, 0.952, 19.232], [9.59, 0.12, 17.367], [9.57, 8.052, 23.514], [0.318, 6.462, 23.818], [5.134, 6.691, 20.702], [2.738, 4.824, 22.002], [8.115, 2.812, 19.894], [5.726, 1.763, 24.618], [4.223, 4.943, 20.093], [7.644, 8.243, 18.576], [8.596, 2.982, 24.318], [6.874, 6.351, 22.419], [8.971, 4.645, 20.158], [7.984, 0.892, 22.888], [5.065, 2.708, 16.886], [4.268, 4.96, 23.511], [7.301, 3.584, 14.563], [7.431, 1.622, 15.054], [10.375, 7.185, 19.203], [6.362, 9.37, 16.537], [3.424, 3.037, 23.68], [7.718, 10.159, 20.449], [2.254, 4.223, 17.794], [2.651, 1.437, 18.386], [5.496, 6.789, 23.794], [2.678, 1.168, 22.088], [1.631, 6.486, 22.249], [6.505, 3.283, 18.271], [6.896, 6.793, 16.593], [5.956, 4.315, 24.298], [8.516, 9.29, 14.764], [1.135, 10.441, 18.547], [5.053, 2.825, 19.735], [8.937, 8.265, 20.051], [6.785, 2.83, 23.378], [3.713, 4.638, 12.539], [4.515, 0.539, 17.011], [10.267, 9.742, 13.422], [1.113, 8.129, 14.466], [2.059, 6.492, 16.472], [1.769, 3.982, 14.428], [8.18, 5.53, 16.839], [2.537, 0.055, 12.363], [0.141, 5.873, 14.454], [8.696, 3.289, 13.069], [0.216, 1.762, 18.963], [7.477, 3.916, 16.516], [4.313, 7.109, 15.067], [2.709, 6.48, 19.728], [4.934, 7.887, 18.136], [1.485, 2.998, 18.812], [3.976, 4.791, 16.323], [6.578, 7.307, 14.239], [5.503, 4.296, 14.141], [9.942, 5.773, 16.76]]}, "structure_after_r2SCAN": {"cell_angstrom": [10.5, 10.5, 30.0], "elements": "Si Si O O Si O Si O Si Si O O O O O O Si O O Si O O Si O O O O O Si O O O O Si O O Si Si O O Si O Si Si O O Si Si O O O O O O Si O O O O O O O Si O O Si O Si Si O O Si O O O O O O Hf O Hf O O O Hf O O O O O O O Hf O O Hf O O O Hf O Hf Hf Hf Hf O Hf O Hf Hf O Hf O O O O O Hf O O Hf Hf O O Hf Hf O O O O O O O O O Hf Hf O O O Hf O Hf Hf La La La O O O Al O La O O O O O O Al La La O O", "tags": "01010000111000011101111001001111111001100001110001010110001110011110111022211112211121111122122211112122122121122121211221212111121112221121111211111111111111111111", "positions_angstrom": [[4.026, 0.804, 6.352], [8.574, 2.263, 11.879], [7.85, 9.579, 5.505], [7.705, 6.929, 10.196], [6.425, 9.243, 6.263], [7.815, 1.216, 8.719], [9.622, 6.257, 6.181], [5.628, 2.714, 8.999], [4.56, 7.437, 10.988], [1.609, 2.584, 13.656], [9.127, 7.941, 12.212], [0.784, 2.546, 5.661], [5.471, 4.987, 5.712], [0.204, 5.222, 5.48], [9.85, 6.064, 7.799], [5.314, 7.545, 9.56], [6.74, 1.877, 9.735], [2.127, 9.841, 9.665], [6.724, 6.075, 7.773], [6.446, 6.406, 9.314], [0.209, 4.114, 9.889], [3.666, 3.752, 10.462], [0.793, 2.758, 10.611], [9.876, 7.841, 5.834], [8.093, 5.905, 5.671], [6.022, 0.656, 10.546], [2.8, 4.302, 5.6], [1.184, 4.244, 7.673], [8.056, 8.247, 11.094], [3.218, 2.03, 13.757], [1.013, 6.508, 9.575], [1.764, 1.864, 9.641], [5.198, 0.365, 12.994], [4.714, 4.005, 9.311], [5.805, 5.063, 9.916], [3.598, 0.368, 7.885], [8.024, 10.09, 8.629], [1.588, 6.771, 11.067], [8.016, 5.608, 14.641], [4.524, 2.376, 6.195], [1.084, 0.961, 5.964], [5.212, 10.276, 5.879], [9.383, 9.387, 6.075], [6.448, 0.077, 11.993], [7.524, 2.829, 10.776], [0.574, 1.45, 14.048], [1.238, 4.073, 6.061], [2.177, 0.593, 8.674], [4.113, 4.438, 7.852], [3.421, 10.062, 14.757], [6.049, 7.687, 5.864], [5.271, 6.687, 12.203], [2.629, 0.649, 5.483], [8.392, 9.463, 10.063], [6.108, 8.072, 17.4], [6.734, 9.429, 7.865], [9.28, 9.691, 7.68], [1.032, 0.646, 7.551], [7.903, 0.794, 12.346], [1.544, 3.039, 12.043], [3.195, 6.562, 10.783], [10.432, 10.447, 5.382], [4.257, 4.004, 6.295], [6.754, 8.962, 11.929], [9.978, 1.885, 11.128], [2.53, 9.457, 11.157], [1.411, 8.341, 11.515], [0.467, 5.274, 8.693], [3.62, 0.476, 13.449], [1.264, 5.832, 12.296], [4.038, 8.932, 11.3], [6.55, 6.152, 6.178], [4.959, 9.876, 23.644], [7.425, 8.457, 22.301], [2.409, 10.0, 23.757], [-0.083, 4.34, 18.946], [2.185, 3.105, 20.203], [-0.224, 1.292, 21.796], [0.736, 5.99, 18.092], [9.932, 10.028, 23.8], [9.261, 1.453, 23.447], [4.317, 10.36, 19.12], [9.806, 9.806, 19.474], [1.886, 10.09, 20.072], [9.028, 4.791, 23.314], [6.92, 1.289, 17.804], [7.574, 5.186, 18.386], [-0.353, 8.276, 21.728], [2.062, 9.365, 17.196], [-0.317, 4.884, 21.642], [2.52, 6.657, 23.685], [7.449, 4.605, 22.13], [3.496, 1.369, 20.087], [0.024, 3.116, 23.594], [7.894, 6.483, 23.775], [6.18, 10.061, 22.074], [4.562, 9.026, 21.402], [7.698, 6.601, 20.707], [4.864, 4.613, 21.701], [2.533, 8.221, 15.572], [4.989, 1.401, 21.838], [3.576, 8.345, 19.709], [3.664, 8.34, 23.196], [1.354, 3.112, 22.068], [7.717, 0.149, 16.067], [2.177, 8.366, 21.781], [1.065, 10.063, 22.151], [4.926, 5.048, 18.296], [3.716, 1.153, 23.448], [8.47, 1.042, 19.113], [9.362, 0.272, 17.178], [9.086, 8.132, 23.352], [-0.166, 6.543, 23.656], [4.547, 6.743, 20.599], [2.254, 4.905, 21.84], [7.878, 2.95, 19.69], [5.242, 1.844, 24.456], [3.758, 4.938, 19.858], [7.327, 8.357, 18.404], [8.111, 3.063, 24.156], [6.39, 6.432, 22.258], [8.703, 4.903, 19.931], [7.5, 0.973, 22.726], [4.882, 2.852, 16.717], [3.783, 5.04, 23.35], [7.127, 3.59, 14.494], [7.138, 1.621, 14.937], [9.834, 6.86, 19.324], [6.064, 9.366, 16.345], [2.94, 3.117, 23.519], [7.425, 10.244, 20.346], [2.197, 4.408, 17.975], [2.324, 1.555, 18.169], [5.012, 6.869, 23.632], [2.194, 1.248, 21.927], [1.147, 6.567, 22.087], [6.281, 3.396, 18.169], [6.582, 6.797, 16.483], [5.472, 4.396, 24.136], [8.321, 9.346, 14.68], [0.817, 10.529, 18.333], [4.716, 2.824, 19.506], [8.522, 8.344, 19.965], [6.301, 2.91, 23.216], [3.638, 4.699, 12.497], [4.297, 0.698, 16.916], [10.15, 9.817, 13.414], [0.953, 8.176, 14.4], [1.817, 6.512, 16.378], [1.754, 4.014, 14.435], [7.962, 5.589, 16.635], [2.494, 0.103, 12.289], [0.001, 5.926, 14.398], [8.629, 3.291, 13.093], [-0.061, 1.803, 18.921], [7.372, 3.894, 16.418], [4.087, 7.109, 14.942], [2.219, 6.666, 19.531], [4.611, 7.929, 18.0], [1.218, 3.043, 18.688], [3.787, 4.909, 16.214], [6.423, 7.409, 14.169], [5.356, 4.333, 14.069], [9.717, 5.921, 16.655]]}, "run_times": ["melt and quench of 2 cells with the learned potential PET-MAD, 64 runs (164 atoms): 2,437 to 4,564 s each on 4 vCPUs (AMD EPYC, Intel Xeon).", "r²SCAN relaxation, 128 runs (164 atoms): 139 to 1,220 s each on 16 vCPUs (AMD EPYC, Intel Xeon).", "HSE06 single point, 4 runs (164 atoms): 522 to 1,167 s each on 16 vCPUs (AMD EPYC, Intel Xeon)."]}